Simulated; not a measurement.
{"formula": "BaNi2P4", "space_group": "Immm", "property": "optical response and colour of a metal", "method": {"name": "r²SCAN", "program": "dft", "known_error": "In our tests on 21 metals, its reflectance near 633 nm missed the measured one by 4 percentage points in the median, but by 19 to 28 in copper, TiN and AuAl₂, and in an earlier test by 38 in VN."}, "notes": ["The spectrum is that of independent particles, without local fields or spin–orbit coupling. The free electrons' damping isn't calculated, but taken as 0.1 eV. The transitions between bands are smeared by 0.1 eV, and their lifetimes, which would smooth peaks and dips, are left out.", "A reflectance is a flat surface's at normal incidence, and the colour is that of its mirror reflection in daylight. They and ε are means over polarisations. The film is free-standing and has that mean ε, and the sunlight is AM1.5G. The sphere is far smaller than the wavelength, and a value for a range is a mean over photon energy.", "The lowest plasmon is taken as the first energy at which ε₁ rises through zero with an ε₂ under 2, or under 5 if that zero is sharp. The strongest peak of energy loss can lie far higher. Over 8 eV ε₁ often grazes zero, so the plasmon can be many eV wide, and another zero could have counted. Its energy hasn't been tested against measurement."], "values": {"unscreened_plasma_energy_of_free_electrons_eV": 3.52, "least_unscreened_plasma_energy_over_polarisations_eV": 3.1, "polarisation_of_plasmon_and_onset": "along b", "lowest_plasmon_eV": 14.18, "interband_onset_eV": null, "reflectance_percent": {"450 nm": 38, "550 nm": 40, "633 nm": 42, "650 nm": 42}, "permittivity_at_633_nm": {"ε1": 4.3, "ε2": 13}, "interband_ε2": {"0.5 eV": 36, "0.75 eV": 19, "1 eV": 11, "1.25 eV": 12, "1.5 eV": 14, "2 eV": 12, "3 eV": 9.8, "5 eV": 6.7}, "colour_CIELAB": {"L*": 70, "a*": 1, "b*": 2, "C*": 2}, "sunlight_absorbed_by_an_opaque_piece_percent": 55, "daylight_through_a_10_nm_film_percent": 36, "width_of_hyperbolic_range_eV": 0.0, "absorption_of_a_small_sphere_in_water_um2_per_um3": {"400 to 700 nm": 16, "700 to 1350 nm": 8.1}, "mean_interband_ε2_from_800_to_2500_nm": 17}, "structure": {"cell": {"a": 5.805, "b": 6.389, "c": 6.623}, "sites": [["Ba", "2a", 0, 0, 0], ["Ni", "4f", 0.2301, 0.5, 0], ["P", "4h", 0, 0.2495, 0.5], ["P", "4j", 0.5, 0, 0.239]], "relaxed_in": "r²SCAN", "starting_structure": "a calculated one from the Materials Project"}, "ground_state": {"method": "r²SCAN", "program": "dft", "energy_above_hull_meV_per_atom": 0, "magnetic_order": "none"}, "notes_on_the_results": {"notes": ["The free electrons' plasma energy is 3.52 eV (3.1 along a, 4.1 along b and 3.3 along c). The plasmon is given for light polarised along b, where the crystal conducts best. That polarisation's ε₁ first rises through zero at 1.24 eV, but with an ε₂ of 9.4 that is too damped to count as a plasmon. The lowest zero that is sharp, or has little loss, is the plasmon at 14.18 eV.", "Up to 8 eV, the mean ε₂ of the transitions between bands has local peaks of 14 at 1.6 eV, 13 at 3.8 eV and 8.4 at 7.1 eV. For light polarised along b, the ε₂ of the transitions between bands is already over 1 at 0.3 eV, the lowest energy that is looked at, so no onset is given. A clear window, in which it stays under 1 just above the plasmon, is looked for only where the plasmon lies under 5 eV.", "At 633 nm, by axis, ε is −0.40 + 16i along a, 4.2 + 9.7i along b and 9.1 + 12i along c. Depending on the polarisation, it reflects 51% along a, 36% along b and 39% along c, a contrast of 15 points.", "Between 0.5 and 5 eV, a small sphere of it in water absorbs with its most prominent peak at 1.19 eV, where its cross-section for each volume is 9.4 μm² per μm³ and ε is −2.0 + 9.6i for the polarisation that absorbs most. By 5 eV that cross-section has risen further, to 57. The sphere's plasmon needs ε₁ near −3.5 and a small ε₂.", "From 3.95 eV to 4.99 eV, ε₁ is negative for one polarisation and positive for another, and that is the widest of several such stretches. But to count as hyperbolic it has to be larger in size than ε₂ in both, and no such range is 0.05 eV wide. Within that stretch it comes nearest at 4.20 eV, where ε is 2.1 + 9.4i along a, 0.06 + 9.7i along b and −2.4 + 12i along c."]}, "run_times": {"this_property": ["r²SCAN single point with independent-particle optics (7 atoms, 500 k-points, 52 empty bands): 6.9 min on 4 vCPUs (AMD EPYC)."]}}